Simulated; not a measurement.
{"subject": "A step of wet etching: the Si–Si bond of SiH₂(OH)–SiH₂SiH₃, attacked in water by OH⁻, with 3 further water molecules", "context": "The cluster is a free molecule that stands for one site of silicon, with no lattice to hold it. The etchant is met in TMAH, KOH and ammonia baths. Clusters and etchants are crossed systematically, so this needn't be a workable etch, and one step's rate isn't a film's etch rate.", "cluster_smiles": "O[SiH2:1][SiH2:2][SiH3]", "etchant_smiles": "[OH-:3]", "numbered_atoms": "1 is the centre, 2 leaves it, and 3 or an atom like it attacks. Protons on N, O, S and halogens are free to move, so the names are of the starting forms.", "total_charge": -1, "method": {"search": "A learned potential (OrbMol-v2), with a correction for the solvent that we fitted to DFT, searched at random for the complexes, intermediates and saddles, with protons passing directly or by way of the other molecules. It kept only paths on which the named etchant breaks the named bond, though a water may bind the centre too, and which leave the cluster's other bonds whole. So an attack by another of the molecules, on another bond or on a capping group may be faster. Most of that search ran on a quicker network that we taught to copy the potential, which then refined the lowest. All structures are closed shells, so no path by way of radicals, or of the solid's own electrons and holes, was searched.", "structures_and_vibrations": "B3LYP-D4 in PySCF, in a C-PCM continuum of water with SMD's radii (but at least 2 Å for metals), then converged the lowest candidates, followed each saddle downhill to both its ends by relaxations in short steps, and gave the vibrations, by differences of its forces. Its basis is def2-SVP on H to F, and def2-TZVP on heavier atoms without the main groups' f functions, with diffuse functions on N, chalcogens and halogens. Every structure, vibration and energy here is from DFT or beyond. ", "energies": "Final energies are single points by PySCF, in the def2-TZVPD basis with density fitting, in SMD's continuum of water at 25 °C, with SMD18's radii for Br and I and at least 2 Å for each metal. Elements past Kr have def2's scalar-relativistic core potentials, and there is no other relativity, no spin–orbit coupling and no counterpoise correction. The second continuum is C-PCM, with 1.2 times the van der Waals radii (1.32 Å for H, and at least 2.4 Å for metals) and no surface tensions. The values in a vacuum are on the same structures. There most ions with two or more negative charges don't bind their last electrons, which only the basis holds in. CCSD(T) is a composite estimate of its basis limit in a vacuum, with ωB97M-V's solvation energy added: Hartree–Fock in quadruple zeta, MP2's correlation extrapolated from triple and quadruple zeta (both by PySCF), and Psi4's DLPNO-CCSD(T) less its local MP2 in triple zeta, with its normal cut-offs, but for a tight one on pairs and looser ones on triples. The bases are jun-cc-pV(n+d)Z for H, B to F and Al to Cl, cc-pwCVnZ for the d block, and aug-cc-pwCVnZ less its highest diffuse shell for the heavier p block, with core potentials from Cu on. The d block's outer cores and the heavier p block's d shells are correlated, and other cores are frozen. On 14 small reactions of ours, the local approximation was 0.014 eV (0.6% of their mean size) from canonical CCSD(T) on average, and at most 0.04 eV (3%), and bound every complex a little too weakly.", "charges_and_bond_orders": "Charges, Wiberg's bond orders (both in intrinsic atomic orbitals) and frontier levels are ωB97M-V's in SMD. Atoms are numbered by their lines in that point's own structure, and angles are in degrees.", "free_energies": "A free energy adds to each method's energy the zero-point and thermal terms of a rigid rotor and harmonic oscillator, with Grimme's free-rotor entropy for soft modes, at 1 mol/L. Each state is the lowest arrangement that was found for it, with no symmetry number or entropy of conformers, so values are for one bond. Changes of conformer and of hydrogen bonds, the moves of protons away from an intermediate's centre or within the reactants' and products' complexes, and a metal's uptake of water are all taken to be fast.", "barriers_and_rates": "The barrier is the largest rise in free energy along the path, from the separate reactants, their complex, or any intermediate that is reached before that rise's top. B3LYP-D4, with estimated thermal terms, judges which minima off the path are so reached. But where such a minimum seemed deep enough to raise the barrier, and its way in lay within about 30 kJ/mol of that top, ωB97M-V at 25 °C settles it for all methods. Every method's barrier is along the path that is lowest by ωB97M-V, which needn't be its own lowest. Rates are Eyring's, with no tunnelling or recrossing. The continuum is that of pure water at 25 °C at every temperature, which is a rough stand-in for a hot or concentrated bath, and its own entropy is counted in the energy. Bringing molecules together costs a gas's entropy here, so a barrier from the separate reactants probably grows too fast with temperature, by roughly 15 kJ/mol in 100 K, and these rates give no reliable activation energy."}, "known_errors": "These calculations missed their check against measurements, in every method. On 31 measured rates of molecules in water, ωB97M-V's barriers are 13 kJ/mol (17%) off on average, which is over a hundredfold in rate. It orders 49 of 53 clearly different pairs of molecules' rates rightly, but its differences are about as far off as the measured ones are large. Against 19 etch rates of Si, Ge and their compounds, each taken as one site's barrier, it's 27 kJ/mol (30%) off, and orders only 16 of 21 clear pairs rightly, so it doesn't predict selectivities. Its 22 activation energies are 30 kJ/mol (51%) too low on average. No molecule tested an oxidation, fluoride's attack on Si, or any bond of Si or Ge but Si–O, and nothing tested HfO₂, ZrO₂, a low-k film or any III–V compound but AlN. For Si–Si and Si–H bonds, ωB97M-V's barriers are 4 kJ/mol (5%) off on average against five etch rates of silicon, in baths with no oxidant. Water's own path also runs in such a bath, so a barrier above water's doesn't mean that this etchant slows the step. In our own tests, three new searches in place of the one, with an earlier and less thorough way of following them up, moved 102 barriers by 4 kJ/mol (6%) on average, 13 of them by over 10, and by at most 26. Converging and vibrating the structures again in a triple-zeta basis on every atom moved 21 smaller cases' barriers by 1.2 kJ/mol (1.4%) on average, and by at most 4. The forces leave out the grid's response. Adding it, on a finer grid, moved 34 structures' free energies by 0.3 kJ/mol on average (0.4% of a typical barrier), and by at most 3.", "separate_reactants": {"about": "The zero of every level is the cluster alone at 1 mol/L, and the etchant together with its waters at 1 mol/L, each in the continuum.", "cluster": {"centre": "Si2", "centre's_charge": 0.89, "centre's_neighbours": [{"atoms": "Si2–Si3", "group": "SiH₂(Si), which leaves", "length_ang": 2.351, "bond_order": 0.96, "charge": 0.15}, {"atoms": "Si2–O1", "group": "OH", "length_ang": 1.669, "bond_order": 0.74, "charge": -0.91, "hydrogen_bonds_accepted": 0, "angle_from_the_leaving_atom": 111}, {"atoms": "Si2–H6", "group": "H", "length_ang": 1.483, "bond_order": 0.93, "charge": -0.15, "angle_from_the_leaving_atom": 112}, {"atoms": "Si2–H7", "group": "H", "length_ang": 1.489, "bond_order": 0.9, "charge": -0.18, "angle_from_the_leaving_atom": 109}], "highest_filled_eV": -9.56, "lowest_empty_eV": 0.748}, "etchant_with_its_waters": {"molecules": "OH⁻ + 3 H₂O", "highest_filled_eV": -9.85}}, "mechanism": "associative: the centre takes a new group, and the bond breaks afterwards", "lowest_path_found": [{"point": "the reactants' complex", "molecules": "Si₃H₇O⁻ + 4 H₂O", "free_energy_at_25_C_kJ_per_mol": {"ωB97M-V": -15.5, "PBE0-D3(BJ)": -16.6, "r²SCAN-D4": -20.2, "LC-ωPBE-D3(BJ)": -11.3, "CCSD(T)": -17.6, "ωB97M-V in C-PCM": -16.8}, "energy_without_thermal_terms_by_ωB97M-V_kJ_per_mol": -79.4, "centre": "Si2", "centre's_charge": 0.88, "centre's_neighbours": [{"atoms": "Si2–Si3", "group": "SiH₂(Si), which leaves", "length_ang": 2.361, "bond_order": 0.93, "charge": 0.12}, {"atoms": "Si2–O1", "group": "O", "length_ang": 1.615, "bond_order": 0.9, "charge": -1.03, "hydrogen_bonds_accepted": 3, "angle_from_the_leaving_atom": 111}, {"atoms": "Si2–H10", "group": "H", "length_ang": 1.499, "bond_order": 0.88, "charge": -0.2, "angle_from_the_leaving_atom": 106}, {"atoms": "Si2–H11", "group": "H", "length_ang": 1.499, "bond_order": 0.88, "charge": -0.19, "angle_from_the_leaving_atom": 109}]}, {"point": "saddle 1", "what": "Between the two ends of its descents, Si2–O5 forms.", "unstable_mode_per_cm": "84i", "that_mode_mostly_changes": ["Si2–O5"], "free_energy_at_25_C_kJ_per_mol": {"ωB97M-V": 31.6, "PBE0-D3(BJ)": 36.0, "r²SCAN-D4": 29.1, "LC-ωPBE-D3(BJ)": 38.8, "CCSD(T)": 37.2, "ωB97M-V in C-PCM": 29.6}, "energy_without_thermal_terms_by_ωB97M-V_kJ_per_mol": -36.4, "centre": "Si2", "centre's_charge": 0.88, "centre's_neighbours": [{"atoms": "Si2–Si3", "group": "SiH₂(Si), which leaves", "length_ang": 2.34, "bond_order": 0.95, "charge": 0.16}, {"atoms": "Si2–O1", "group": "OH", "length_ang": 1.675, "bond_order": 0.73, "charge": -0.91, "hydrogen_bonds_accepted": 0, "angle_from_the_leaving_atom": 116}, {"atoms": "Si2–O5", "group": "OH", "length_ang": 2.582, "bond_order": 0.12, "charge": -0.93, "hydrogen_bonds_accepted": 2, "angle_from_the_leaving_atom": 78}, {"atoms": "Si2–H10", "group": "H", "length_ang": 1.485, "bond_order": 0.9, "charge": -0.18, "angle_from_the_leaving_atom": 115}, {"atoms": "Si2–H11", "group": "H", "length_ang": 1.502, "bond_order": 0.87, "charge": -0.21, "angle_from_the_leaving_atom": 105}]}, {"point": "intermediate 1", "what": "an adduct", "molecules": "Si₃H₉O₂⁻ + 3 H₂O", "free_energy_at_25_C_kJ_per_mol": {"ωB97M-V": 10.3, "PBE0-D3(BJ)": 16.5, "r²SCAN-D4": 14.2, "LC-ωPBE-D3(BJ)": 18.0, "CCSD(T)": 16.3, "ωB97M-V in C-PCM": 8.3}, "energy_without_thermal_terms_by_ωB97M-V_kJ_per_mol": -69.4, "centre": "Si2", "centre's_charge": 0.92, "centre's_neighbours": [{"atoms": "Si2–Si3", "group": "SiH₂(Si), which leaves", "length_ang": 2.376, "bond_order": 0.9, "charge": 0.09}, {"atoms": "Si2–O1", "group": "OH", "length_ang": 1.843, "bond_order": 0.48, "charge": -0.92, "hydrogen_bonds_accepted": 1, "angle_from_the_leaving_atom": 92}, {"atoms": "Si2–O6", "group": "OH", "length_ang": 1.843, "bond_order": 0.48, "charge": -0.92, "hydrogen_bonds_accepted": 1, "angle_from_the_leaving_atom": 91}, {"atoms": "Si2–H10", "group": "H", "length_ang": 1.487, "bond_order": 0.88, "charge": -0.21, "angle_from_the_leaving_atom": 126}, {"atoms": "Si2–H11", "group": "H", "length_ang": 1.497, "bond_order": 0.88, "charge": -0.21, "angle_from_the_leaving_atom": 114}]}, {"point": "saddle 2", "what": "Between the two ends of its descents, Si2–Si3 breaks.", "unstable_mode_per_cm": "73i", "that_mode_mostly_changes": ["Si2–Si3"], "free_energy_at_25_C_kJ_per_mol": {"ωB97M-V": 9.3, "PBE0-D3(BJ)": 17.1, "r²SCAN-D4": 16.7, "LC-ωPBE-D3(BJ)": 31.8, "CCSD(T)": 15.8, "ωB97M-V in C-PCM": 3.6}, "energy_without_thermal_terms_by_ωB97M-V_kJ_per_mol": -63.3, "note": "By ωB97M-V, with the thermal terms, it lies under a neighbouring minimum, and so is no barrier from that side.", "centre": "Si2", "centre's_charge": 1.22, "centre's_neighbours": [{"atoms": "Si2–Si3", "group": "SiH₂(Si), which leaves", "length_ang": 2.897, "bond_order": 0.42, "charge": -0.23}, {"atoms": "Si2–O1", "group": "OH", "length_ang": 1.716, "bond_order": 0.61, "charge": -0.9, "hydrogen_bonds_accepted": 1, "angle_from_the_leaving_atom": 168}, {"atoms": "Si2–O7", "group": "OH", "length_ang": 1.685, "bond_order": 0.68, "charge": -0.89, "hydrogen_bonds_accepted": 1, "angle_from_the_leaving_atom": 87}, {"atoms": "Si2–H10", "group": "H", "length_ang": 1.478, "bond_order": 0.85, "charge": -0.2, "angle_from_the_leaving_atom": 73}, {"atoms": "Si2–H11", "group": "H", "length_ang": 1.479, "bond_order": 0.86, "charge": -0.2, "angle_from_the_leaving_atom": 86}]}, {"point": "intermediate 2", "what": "an intermediate with the bond broken and a new group on the centre", "molecules": "SiH₄O₂ + Si₂H₅⁻ + 3 H₂O", "free_energy_at_25_C_kJ_per_mol": {"ωB97M-V": -23.8, "PBE0-D3(BJ)": -16.1, "r²SCAN-D4": -20.6, "LC-ωPBE-D3(BJ)": 2.3, "CCSD(T)": -15.8, "ωB97M-V in C-PCM": -30.8}, "energy_without_thermal_terms_by_ωB97M-V_kJ_per_mol": -97.4, "centre": "Si2", "centre's_charge": 1.36, "centre's_neighbours": [{"atoms": "Si2–Si3", "group": "SiH₂(Si), which leaves", "length_ang": 4.138, "bond_order": 0, "charge": -0.33}, {"atoms": "Si2–O1", "group": "OH", "length_ang": 1.653, "bond_order": 0.75, "charge": -0.91, "hydrogen_bonds_accepted": 1, "angle_from_the_leaving_atom": 47}, {"atoms": "Si2–O7", "group": "OH", "length_ang": 1.642, "bond_order": 0.78, "charge": -0.95, "hydrogen_bonds_accepted": 0, "angle_from_the_leaving_atom": 104}, {"atoms": "Si2–H10", "group": "H", "length_ang": 1.484, "bond_order": 0.86, "charge": -0.22, "angle_from_the_leaving_atom": 69}, {"atoms": "Si2–H11", "group": "H", "length_ang": 1.478, "bond_order": 0.89, "charge": -0.19, "angle_from_the_leaving_atom": 147}]}, {"point": "saddle 3", "what": "Between the two ends of its descents, H21 moves from O7 to Si3.", "unstable_mode_per_cm": "1143i", "that_mode_mostly_changes": ["O7–H21", "Si3–H21"], "free_energy_at_25_C_kJ_per_mol": {"ωB97M-V": -12.3, "PBE0-D3(BJ)": -9.8, "r²SCAN-D4": -21.8, "LC-ωPBE-D3(BJ)": 7.4, "CCSD(T)": -4.4, "ωB97M-V in C-PCM": -18.1}, "energy_without_thermal_terms_by_ωB97M-V_kJ_per_mol": -72.8, "centre": "Si2", "centre's_charge": 1.35, "centre's_neighbours": [{"atoms": "Si2–Si3", "group": "SiH₂(Si), which leaves", "length_ang": 4.053, "bond_order": 0, "charge": -0.1}, {"atoms": "Si2–O1", "group": "OH", "length_ang": 1.655, "bond_order": 0.75, "charge": -0.95, "hydrogen_bonds_accepted": 0, "angle_from_the_leaving_atom": 114}, {"atoms": "Si2–O7", "group": "OH", "length_ang": 1.625, "bond_order": 0.84, "charge": -1.0, "hydrogen_bonds_accepted": 1, "angle_from_the_leaving_atom": 43}, {"atoms": "Si2–H10", "group": "H", "length_ang": 1.485, "bond_order": 0.87, "charge": -0.21, "angle_from_the_leaving_atom": 141}, {"atoms": "Si2–H11", "group": "H", "length_ang": 1.492, "bond_order": 0.85, "charge": -0.24, "angle_from_the_leaving_atom": 68}], "other_changing_bonds": [{"atoms": "Si3–H21", "length_ang": 1.83, "bond_order": 0.55}, {"atoms": "O7–H21", "length_ang": 1.254, "bond_order": 0.38}]}, {"point": "the products' complex", "molecules": "SiH₃O₂⁻ + Si₂H₆ + 3 H₂O", "free_energy_at_25_C_kJ_per_mol": {"ωB97M-V": -107.5, "PBE0-D3(BJ)": -85.2, "r²SCAN-D4": -101.0, "LC-ωPBE-D3(BJ)": -91.1, "CCSD(T)": -102.3, "ωB97M-V in C-PCM": -106.9}, "energy_without_thermal_terms_by_ωB97M-V_kJ_per_mol": -167.1, "centre": "Si2", "centre's_charge": 1.33, "centre's_neighbours": [{"atoms": "Si2–Si3", "group": "SiH₃(Si), which leaves", "length_ang": 4.2, "bond_order": 0, "charge": 0.38}, {"atoms": "Si2–O1", "group": "OH", "length_ang": 1.669, "bond_order": 0.71, "charge": -0.95, "hydrogen_bonds_accepted": 0}, {"atoms": "Si2–O5", "group": "O", "length_ang": 1.599, "bond_order": 0.95, "charge": -1.08, "hydrogen_bonds_accepted": 2}, {"atoms": "Si2–H10", "group": "H", "length_ang": 1.5, "bond_order": 0.83, "charge": -0.26}, {"atoms": "Si2–H11", "group": "H", "length_ang": 1.492, "bond_order": 0.85, "charge": -0.23}], "imaginary_modes_counted_as_real_per_cm": ["21i"]}], "barrier": {"at_25_C_kJ_per_mol": {"ωB97M-V": 47.2, "PBE0-D3(BJ)": 52.7, "r²SCAN-D4": 49.2, "LC-ωPBE-D3(BJ)": 50.1, "CCSD(T)": 54.8, "ωB97M-V in C-PCM": 46.3}, "range_over_the_methods_kJ_per_mol": 8.5, "that_range_as_percent_of_ωB97M-V's_barrier": 18, "by_ωB97M-V_it_runs": "from the reactants' complex to saddle 1", "its_parts_by_ωB97M-V_kJ_per_mol": {"energy_in_a_vacuum": 34.4, "the_continuum": 8.6, "zero_point_energy": -1.1, "thermal_enthalpy": -4.1, "minus_T_times_entropy": 9.3}, "the_same_rise_by_the_structures'_B3LYP-D4_kJ_per_mol": 58.9}, "rates": [{"celsius": 25, "barrier_by_ωB97M-V_kJ_per_mol": 47.2, "log10_of_the_rate_per_second_with_1_mol_per_L_of_etchant": {"ωB97M-V": 4.5, "PBE0-D3(BJ)": 3.6, "r²SCAN-D4": 4.2, "LC-ωPBE-D3(BJ)": 4.0, "CCSD(T)": 3.2, "ωB97M-V in C-PCM": 4.7}, "log10_of_the_dilute_rate_constant_from_the_separate_reactants_by_ωB97M-V_L_per_mol_s": 7.3}, {"celsius": 80, "barrier_by_ωB97M-V_kJ_per_mol": 48.4, "log10_of_the_rate_per_second_with_1_mol_per_L_of_etchant": {"ωB97M-V": 5.7, "PBE0-D3(BJ)": 4.9, "r²SCAN-D4": 5.4, "LC-ωPBE-D3(BJ)": 5.3, "CCSD(T)": 4.6, "ωB97M-V in C-PCM": 5.8}}], "net_reaction": {"about": "That bond's reaction with the neutral reagent, between separate molecules in the continuum with no explicit water, each at 1 mol/L but for water, which is pure. Against eight measured equilibria, ωB97M-V's net reactions are 28 kJ/mol (109%) too favourable for the four in which HF replaces a borate's OH, and 6 (47%) off on average for the rest.", "smiles": "O + O[SiH2][SiH2][SiH3] >> O[SiH2]O + [SiH3][SiH3]", "free_energy_at_25_C_kJ_per_mol": {"ωB97M-V": -115.2, "PBE0-D3(BJ)": -93.4, "r²SCAN-D4": -107.4, "LC-ωPBE-D3(BJ)": -100.3, "CCSD(T)": -110.0, "ωB97M-V in C-PCM": -119.5}, "energy_without_thermal_terms_by_ωB97M-V_kJ_per_mol": -98.8}, "starts_in_the_search": 9422, "series": ["SiH₂(OH) bound to a larger piece of Si or SiGe, in which what changes is the group that leaves", "SiH₂(OH)–SiH₂SiH₃ with each etchant"], "structures_ang": {"the separate cluster": ["O -0.859 -1.556 -1.752", "Si -1.273 -1.316 -0.153", "Si 0.473 -0.283 1.036", "Si 1.061 1.743 0.005", "H -0.569 -0.792 -2.273", "H -1.575 -2.674 0.361", "H -2.504 -0.485 -0.049", "H 0.031 -0.023 2.435", "H 1.660 -1.181 1.081", "H -0.101 2.670 0.006", "H 1.463 1.496 -1.406", "H 2.194 2.401 0.709"], "the reactants' complex": ["O 0.304 0.150 1.010", "Si -0.336 -1.244 1.515", "Si -1.775 -2.138 -0.129", "Si -0.687 -2.140 -2.210", "O 0.507 3.813 0.360", "O 2.290 0.035 -0.762", "O -1.017 1.681 -0.678", "O 1.370 2.086 2.415", "H 1.536 0.068 -0.105", "H 0.700 -2.293 1.786", "H -1.100 -1.105 2.797", "H -3.026 -1.338 -0.268", "H -2.188 -3.538 0.188", "H -1.524 -2.735 -3.289", "H -0.347 -0.749 -2.617", "H 0.579 -2.917 -2.137", "H -0.048 3.148 -0.105", "H 1.880 0.254 -1.612", "H -0.537 1.062 -0.047", "H -0.769 1.374 -1.563", "H 0.881 3.299 1.110", "H 2.326 1.931 2.421", "H 0.980 1.297 1.921"], "saddle 1": ["O -1.499 0.842 -0.453", "Si -0.204 1.904 -0.450", "Si 1.732 1.167 -1.539", "Si 1.202 -0.722 -2.827", "O 0.555 -0.046 1.062", "O -0.303 -2.456 0.756", "O -2.578 -1.498 2.085", "O -0.922 0.534 3.092", "H -1.308 0.053 0.081", "H 0.032 2.612 0.833", "H -0.773 2.964 -1.350", "H 2.233 2.202 -2.495", "H 2.861 0.853 -0.623", "H 0.117 -0.385 -3.789", "H 0.727 -1.850 -1.984", "H 2.371 -1.203 -3.614", "H 1.502 0.037 1.234", "H -0.358 -2.615 -0.198", "H 0.110 -1.521 0.847", "H -1.864 -1.928 1.562", "H -2.113 -0.738 2.502", "H -1.233 1.441 2.960", "H -0.287 0.350 2.305"], "intermediate 1": ["O 1.269 2.225 -0.061", "Si -0.406 1.691 -0.616", "Si -0.882 0.750 1.513", "Si -0.201 -1.471 1.864", "O 2.818 0.059 -0.195", "O -1.943 0.964 -1.327", "O 1.439 -1.874 -1.736", "O -1.371 -1.571 -1.925", "H 1.285 2.733 0.764", "H 0.300 1.021 -1.741", "H -0.891 3.098 -0.787", "H -0.250 1.522 2.631", "H -2.350 0.746 1.809", "H -0.578 -1.936 3.230", "H 1.274 -1.628 1.745", "H -0.836 -2.408 0.898", "H 2.269 0.888 -0.087", "H 2.851 -0.334 0.690", "H -2.753 1.145 -0.827", "H 0.474 -1.692 -1.760", "H 1.841 -1.158 -1.196", "H -1.710 -2.130 -1.210", "H -1.649 -0.642 -1.676"], "saddle 2": ["O -1.957 1.482 -1.044", "Si -1.757 0.101 -0.046", "Si -0.931 -2.335 1.288", "Si 1.426 -2.358 1.167", "O 0.132 2.107 -2.653", "O 1.237 2.250 1.196", "O -1.264 0.932 1.334", "O 2.169 1.047 -1.157", "H -0.036 1.676 -3.504", "H -0.788 -0.572 -0.936", "H -3.125 -0.458 0.006", "H -1.128 -3.145 2.561", "H -1.233 -3.411 0.256", "H 2.164 -3.661 1.228", "H 2.045 -1.524 2.246", "H 1.900 -1.732 -0.111", "H -0.667 1.908 -2.101", "H -2.469 2.223 -0.685", "H 1.620 1.836 0.390", "H 0.350 1.840 1.267", "H -1.132 0.331 2.084", "H 1.998 0.100 -1.028", "H 1.447 1.363 -1.755"], "intermediate 2": ["O 0.618 -0.999 1.775", "Si -0.990 -0.920 2.149", "Si 1.524 1.588 0.024", "Si -0.356 2.994 -0.238", "O -1.848 -0.536 -1.445", "O 0.701 -1.178 -2.194", "O -1.942 -1.613 1.004", "O 1.324 -2.889 -0.124", "H 0.994 -0.190 1.277", "H -1.355 0.506 2.342", "H -1.204 -1.711 3.378", "H 2.563 2.681 0.223", "H 1.773 1.357 -1.467", "H -1.560 2.233 -0.713", "H -0.285 4.163 -1.175", "H -0.796 3.590 1.064", "H -1.848 0.428 -1.323", "H 1.190 -0.362 -1.982", "H -0.930 -0.750 -1.757", "H 1.128 -2.276 0.623", "H -1.941 -1.211 0.089", "H 2.269 -3.089 -0.045", "H 0.972 -1.816 -1.487"], "saddle 3": ["O -1.859 2.275 0.316", "Si -2.638 0.848 0.008", "Si -0.232 -2.407 0.227", "Si 1.693 -1.752 1.420", "O 0.007 0.898 -2.652", "O 0.653 2.094 1.303", "O -1.860 -0.116 -1.043", "O 2.047 1.385 -0.930", "H 0.188 0.227 -3.328", "H -3.961 1.266 -0.521", "H -2.826 0.111 1.292", "H -0.957 -3.237 1.263", "H 0.331 -3.483 -0.675", "H 2.409 -2.819 2.186", "H 1.383 -0.686 2.424", "H 2.725 -1.156 0.516", "H -0.720 0.511 -2.085", "H -0.946 2.215 0.705", "H 1.195 1.818 0.518", "H 0.732 1.358 1.930", "H -1.200 -1.055 -0.537", "H 2.498 0.545 -0.750", "H 1.337 1.161 -1.587"], "the products' complex": ["O 0.991 -0.160 1.881", "Si 2.022 -0.601 0.645", "Si -1.919 -2.037 0.434", "Si -2.348 0.126 -0.372", "O 1.595 -0.058 -0.797", "O 0.884 2.439 -0.924", "O 0.746 -1.593 -2.744", "O 0.485 2.572 1.768", "H 0.778 0.803 1.925", "H 3.386 -0.105 1.025", "H 2.049 -2.090 0.733", "H -0.574 -2.516 0.031", "H -2.931 -2.979 -0.119", "H -1.673 1.158 0.451", "H -3.813 0.381 -0.327", "H -1.898 0.260 -1.782", "H -0.459 2.733 1.920", "H 0.596 2.632 0.782", "H 1.188 1.467 -0.915", "H 0.203 -2.282 -2.337", "H 1.058 -1.024 -1.971", "H -2.018 -2.072 1.917", "H 1.652 2.946 -1.223"]}, "run_times": ["search by a learned potential (OrbMol-v2) plus a model of solvation, 3 runs (11 to 23 atoms): 85 to 1,064 s each on 16 vCPUs (AMD EPYC, Intel Xeon).", "convergence of saddles, with the descents to their ends, by B3LYP-D4 in C-PCM water, in PySCF, 5 runs (23 atoms): 351 to 629 s each on 8 vCPUs (AMD EPYC).", "relaxation of the lowest candidates by B3LYP-D4 in C-PCM water, in PySCF, 4 runs (23 atoms): 271 to 419 s each on 8 vCPUs (AMD EPYC, Intel Xeon).", "vibrations by B3LYP-D4 in C-PCM water, in PySCF, 7 runs (23 atoms): 365 to 477 s each on 16 vCPUs (AMD EPYC, Intel Xeon).", "def2-TZVPD single points in PySCF, in four functionals in SMD water, and in ωB97M-V also in C-PCM and a vacuum, 14 runs (3 to 23 atoms): 18 to 550 s each on 4 vCPUs (AMD EPYC, Intel Xeon).", "relaxation of the lowest candidates by B3LYP-D4 in C-PCM water, in PySCF, 5 runs (3 to 12 atoms): 16 to 135 s each on 4 vCPUs (AMD EPYC).", "vibrations by B3LYP-D4 in C-PCM water, in PySCF, 5 runs (3 to 12 atoms): 7 to 200 s each on 4 vCPUs (AMD EPYC).", "search by a learned potential (OrbMol-v2) plus a model of solvation, 3 runs (3 to 8 atoms): 10 to 135 s each on 4 vCPUs (AMD EPYC)."]}